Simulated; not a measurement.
{"molecule": "CoF(CO)2", "what": "The cross section and rate for the ionisation of dicarbonylfluorocobalt by electrons, with its polarisability, in the gas", "formula": "C2CoFO2", "ligands": {"CO": "carbonyl"}, "about": "Each species is calculated as one molecule in vacuum, in its lowest form found. Molecules are chosen to fill series, and some have never been made.", "series": ["The ions of MF(CO)2, in the gas", "The ions of Co(CO)2X, in the gas", "The ions of CoF(CO)ₙ, in the gas"], "method": {"structure": "The lowest form found of the neutral, a triplet, from starts that the learned potential OrbMol-v2 proposed. It was relaxed in ωB97X-D3(BJ), in PySCF.", "cross_section": "The binary-encounter-Bethe (BEB) model of Kim and Rudd (Phys. Rev. A 50, 3954), a formula with no fitted constant, on the binding and kinetic energies of Hartree–Fock orbitals from PySCF 2.15.1. Those are in def2-TZVP. The level with the largest share (72%) of the orbital that ωB97X-D3(BJ)'s ion lacks is moved to ωB97M-V's vertical ionisation energy, as is any that lies above that, and the others keep Hartree–Fock's energies, which are often too deep. The rates depend strongly on those levels, so they're rougher than the peak. It's the total over all the ions that a collision gives, but leaves out excitation followed by autoionisation. Orbitals of like energies are listed together. Atoms beyond Ne have that basis uncontracted, and SBKJC core potentials, after Huo and Kim (Chem. Phys. Lett. 319, 576). Ionisation from those cores is left out.", "on_G₀W₀'s_levels": "The same sum, on ωB97X-D3(BJ)'s orbitals in that basis, with their binding energies from PySCF's G₀W₀ (density-fitted, by analytic continuation), and with no level moved. Each estimates a band of the photoelectron spectrum, without spin–orbit coupling, though beyond about 20 eV a real band often breaks up into satellites. Levels that DFT puts deeper than 40 eV only keep DFT's energies, and are marked so. A level's make-up is Löwdin's, in the free atoms' orbitals. Each spin has levels of its own, which only roughly stand for the ion's multiplets.", "dipole_and_polarisability": "ωB97M-V without its VV10 term, in PySCF, with all electrons in x2c-TZVPPall and diffuse functions. The polarisability is the electronic part alone, from the dipole in small static fields."}, "checks_against_measurements": ["On 1 measured peak cross section of a transition metal's compound, BEB on Hartree–Fock's levels is off by 0.30 Å² (2.0%), but that is too few to judge. BEB on G₀W₀'s levels is off by 9.7%.", "The rates, and the cross sections away from the peak, aren't checked.", "On 23 measured first photoelectron bands of transition metals' compounds (mostly closed shells), G₀W₀ is off by a mean of 0.25 eV (2.6%) and at most 0.7 eV, which passes the limit of 5% that was set beforehand. Their deeper levels aren't checked.", "On 16 measured polarisabilities (of hydrides, halides, three metallocenes and OsO4), ωB97M-V is off by a mean of 0.31 Å³ (3.6%), which passes the limit of 6% that was set beforehand, as do its trends. It had no case like this one, so this counts as unchecked."], "doubts": ["Some of these results are doubtful; see the notes after them."], "vertical_ionisation_energy_eV": {"ωB97M-V": 9.03, "PBE0-D3(BJ)": 9.16, "r²SCAN-D4": 9.48, "B2GP-PLYP-D3(BJ)": 9.31, "CCSD(T)": 9.14}, "Hartree–Fock_orbitals_[binding_eV,kinetic_eV,electrons]": [[7.6, 57.2, 1, "moved to the ionisation energy"], [13.3, 152.9, 1], [13.9, 113.9, 1], [14.4, 78.6, 1], [14.4, 102.9, 2], [14.5, 196.7, 1], [15.6, 80.5, 2], [15.7, 126.7, 1], [17.2, 130.4, 1], [17.3, 96.0, 2], [17.6, 52.5, 2], [17.7, 103.0, 1], [18.2, 56.6, 2], [18.4, 144.2, 2], [18.9, 55.1, 2], [19.5, 48.7, 1], [19.9, 180.3, 1], [20.1, 132.2, 1], [21.1, 141.4, 1], [22.7, 99.5, 1], [22.8, 68.6, 3], [39.3, 105.4, 2], [41.8, 78.2, 4], [77.0, 113.2, 2], [78.6, 114.1, 1], [85.7, 115.3, 1], [87.6, 116.6, 2], [121.5, 60.0, 1], [129.4, 60.9, 1], [310.0, 436.1, 4], [562.8, 794.4, 4], [712.3, 1013.4, 2]], "BEB_cross_section_Å²": {"10 eV": 0.0547, "12 eV": 0.172, "15 eV": 0.388, "20 eV": 1.34, "30 eV": 3.84, "50 eV": 6.61, "70 eV": 7.78, "100 eV": 8.35, "200 eV": 7.75, "500 eV": 5.23, "1000 eV": 3.37}, "its_peak": {"eV": 114, "Å²": 8.39}, "BEB_rate_coefficient_for_Maxwellian_electrons_m³_per_s": {"kT = 2 eV": {"value": 9.1e-17, "with_the_methods'_highest_and_lowest_ionisation_energies": [7.2e-17, 9.1e-17]}, "kT = 3 eV": {"value": 7.4e-16, "with_the_methods'_highest_and_lowest_ionisation_energies": [6.5e-16, 7.4e-16]}, "kT = 5 eV": {"value": 5.6e-15, "with_the_methods'_highest_and_lowest_ionisation_energies": [5.3e-15, 5.6e-15]}, "kT = 10 eV": {"value": 3.8e-14, "with_the_methods'_highest_and_lowest_ionisation_energies": [3.7e-14, 3.8e-14]}}, "on_G₀W₀'s_levels": {"G₀W₀_levels_[binding_eV,kinetic_eV,electrons,make-up]": [[8.9, 140.4, 1, "60% Co 3d"], [9.1, 167.7, 1, "66% Co 3d, 22% F 2p"], [9.4, 190.3, 1, "92% Co 3d"], [9.7, 166.5, 1, "46% Co 3d, 31% F 2p"], [10.2, 145.6, 1, "50% Co 3d, 32% F 2p"], [10.5, 152.9, 1, "49% F 2p, 46% Co 3d"], [10.9, 203.1, 1, "95% Co 3d"], [11.4, 195.0, 1, "86% Co 3d"], [12.2, 80.4, 1, "94% F 2p"], [12.4, 99.8, 1, "76% F 2p, 23% Co 3d"], [12.7, 133.8, 1, "50% F 2p, 49% Co 3d"], [12.9, 94.3, 1, "68% F 2p"], [13.2, 97.5, 1, "79% F 2p"], [13.6, 126.1, 1, "56% F 2p, 37% Co 3d"], [15.8, 57.4, 1, "40% C 2s, 28% C 2p"], [16.2, 89.5, 1, "29% Co 3d, 28% O 2p"], [16.9, 53.4, 1, "43% O 2p, 27% C 2p"], [17.1, 56.6, 8, "61% O 2p, 29% C 2p"], [17.3, 52.0, 1, "50% O 2p, 32% C 2p"], [20.0, 72.9, 2, "55% O 2p, 20% O 2s"], [20.2, 65.9, 2, "44% O 2p, 25% C 2s"], [33.2, 106.9, 2, "95% F 2s"], [36.1, 79.4, 4, "57% O 2s"], [67.8, 113.6, 3, "99% Co 3p", "DFT's"], [70.9, 114.9, 3, "99% Co 3p", "DFT's"], [105.9, 59.9, 1, "98% Co 3s", "DFT's"], [108.9, 60.3, 1, "98% Co 3s", "DFT's"], [283.8, 435.4, 4, "99% C 1s", "DFT's"], [526.3, 793.7, 4, "100% O 1s", "DFT's"], [670.9, 1012.9, 2, "100% F 1s", "DFT's"]], "BEB_cross_section_Å²": {"10 eV": 0.0712, "12 eV": 0.347, "15 eV": 1.04, "20 eV": 2.66, "30 eV": 5.83, "50 eV": 9.09, "70 eV": 10.4, "100 eV": 10.9, "200 eV": 9.98, "500 eV": 6.66, "1000 eV": 4.28}, "its_peak": {"eV": 108, "Å²": 11.0}, "BEB_rate_coefficient_for_Maxwellian_electrons_m³_per_s": {"kT = 2 eV": 1.9e-16, "kT = 3 eV": 1.5e-15, "kT = 5 eV": 1e-14, "kT = 10 eV": 5.9e-14}, "agreement": "Its first level, at 8.85 eV, is 2% below ωB97M-V's vertical ionisation energy. Its peak is 31% above that on Hartree–Fock's levels, and its rate at kT = 3 eV is 106% above theirs."}, "in_ωB97M-V": {"dipole_moment_D": 3.86, "mean_polarisability_Å³": 8.3}, "atoms_in_ωB97X-D3(BJ)_Å": "Co 0.000 0.000 0.000; F -0.594 0.418 -1.644; C -0.896 0.012 1.657; O -1.448 0.023 2.644; C 1.704 -0.576 0.561; O 2.731 -0.923 0.881", "notes_on_the_results": {"doubts": ["In the reference determinant of B2GP-PLYP-D3(BJ), CoF(CO)2 is a mixture of spins (⟨S²⟩ is 2.24, against 2.00 for a pure triplet), which makes B2GP-PLYP-D3(BJ) less sure."]}, "run_times": ["ωB97X-D3(BJ) relaxations of a neutral species, with its vibrations, and its single points in four functionals and with spin–orbit coupling, and its ions at that structure, its Hartree–Fock orbitals and its dipole in small fields, in PySCF (6 atoms): 1,418 s on 4 vCPUs (AMD EPYC).", "ωB97X-D3(BJ) single points of a neutral and its cation, with the neutral's Hartree–Fock orbitals and G0W0 levels, in PySCF (6 atoms): 122 s on 4 vCPUs (AMD EPYC)."]}